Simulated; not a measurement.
{"formula": "Zr2RuPtBi2", "space_group": "I-42d", "property": "band gap under pressure", "method": {"name": "r²SCAN, from cells of slightly less and more volume with the shape and atoms relaxed, at 0 K", "program": "dft", "known_error": "In our tests of r²SCAN on nine mostly stiff crystals without moments, the gap's dE/d ln V was on average 1.0 eV from the measured one and its dE/dP 7 meV per GPa, though a soft crystal's error per GPa can be many times that."}, "notes": ["The slopes leave out spin–orbit coupling, which can change them."], "caution": "The crystal's structure or ground state is in some doubt; see the notes after the results.", "structure": {"cell": {"a": 6.461, "c": 12.878}, "sites": [["Zr", "8d", 0.2462, 0.25, 0.125], ["Ru", "4a", 0, 0, 0], ["Pt", "4b", 0, 0, 0.5], ["Bi", "8d", 0.7591, 0.25, 0.125]], "relaxed_in": "r²SCAN", "starting_structure": "a calculated one from the Open Quantum Materials Database"}, "values": {"gap_slope_with_pressure_meV_per_GPa": 55.4, "gap_slope_with_log_volume_eV": -7.45, "least_direct_gap_slope_with_log_volume_eV": -7.45, "hydrostatic_bulk_modulus_GPa": 134}, "ground_state": {"method": "r²SCAN", "program": "dft", "energy_above_hull_meV_per_atom": 0, "band_gap_eV": 0.88, "band_gap_with_spin_orbit_eV": 0.8, "magnetic_order": "none"}, "notes_on_the_results": {"notes": ["With 2% less and more volume (steps of 0.02 in ln V), and the shape and atoms relaxed, the pressure changes by +2.82 and −2.56 GPa, which is a bulk modulus of 134 GPa. Each 1% of volume changes a by 0.33% and c by 0.33%.", "The r²SCAN gap changes by +151 meV when squeezed and by −147 meV when stretched, so dE/d ln V is −7.45 eV and dE/dP is 55.4 meV per GPa.", "The gap stays direct, so the least direct gap has nearly the same slope.", "The remaining notes are on the crystal's structure and ground state.", "Spin–orbit coupling narrows the gap in r²SCAN little, if at all. In our tests on such compounds of Pb, Bi or Po, that gap was typically 20 to 30% narrower than HSE06's, which may itself be too wide."]}, "run_times": {"this_property": ["r²SCAN relaxation in a fixed cell, 5 runs (12 atoms, 147 k-points): from 10 s (1 step) to 19 s (4 steps) on 16 vCPUs (AMD EPYC), summing to 74 s.", "r²SCAN single point with band energies, 3 runs (12 atoms, bands at 31 k-points): from 23 s (32 k-points) to 29 s (5×5×5 k-mesh) on 4 vCPUs (AMD EPYC), summing to 77 s.", "Together these used 25 vCPU-minutes."]}}